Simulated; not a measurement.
{"formula": "HfZrMnCo", "space_group": "P4mm", "property": "orbital make-up of the electronic states", "method": {"name": "r²SCAN, with Löwdin's projections of the states", "program": "our DFT code", "known_error": "In our tests on 61 crystals, our DFT code and VASP agreed within 0.05 eV on a centre and 1 point on a share nine times in ten, but another choice of orbitals often changes a share by 10 to 60% of itself, and typically moves a centre by 0.1 eV, or by 0.3 for an early metal's d and 0.7 for a metal's p."}, "notes": ["Our DFT code projects the states on free atoms' orbitals, made orthogonal by Löwdin's method, and our own script averages over energy, so counts and shares are approximate.", "A shell's centre is the mean energy of the middle 80% of its filled states, over all its element's atoms, and its marks are the means around their 10% and 90% points. Its count includes its share of the bonds, so a formally empty shell has one too.", "Energies are from the Fermi level, and states are counted down to −12 eV, or −17 for Hf 5d and Zr 4d. A shell may have gaps between its marks, so its centre is a mean and needn't be a level. Weight in a distant band can pull a mark far out, and the centre too.", "Densities of states are of both spins, and are converged to about 5%, except beside narrow peaks and in dips. Those at the Fermi level are averaged over about 0.1 eV, so beside a steep edge they take in its tail.", "The rest of the states lies in shells that aren't named, such as most elements' outer s, or in no orbital, as between the atoms. Most metals' empty p shells aren't projected on, so their neighbours' counts and shares take in part of that weight.", "These states are calculated without spin–orbit coupling, which would split Hf 5d.", "The remaining notes are on the crystal's structure and ground state.", "r²SCAN puts the magnetic metals Cr, Fe and Co too low in energy beside many of their compounds, so one that has been made can seem unstable, most of all where that element is among its competing phases.", "r²SCAN can give a metal moments that are too large, or that the real one lacks, and can choose the wrong order."], "caution": "The crystal's structure or ground state is in some doubt; see the notes after the results.", "values": {"filled_shells": {"Hf 5d": {"electrons_per_atom": 3.3, "centre_eV": -2.14, "lower_mark_eV": -4.1, "upper_mark_eV": -0.4}, "Zr 4d": {"electrons_per_atom": 3.2, "centre_eV": -2.06, "lower_mark_eV": -3.9, "upper_mark_eV": -0.3}, "Mn 3d": {"electrons_per_atom": 5.6, "centre_eV": -2.45, "lower_mark_eV": -3.6, "upper_mark_eV": -0.7}, "Co 3d": {"electrons_per_atom": 7.8, "centre_eV": -2.36, "lower_mark_eV": -3.7, "upper_mark_eV": -1.2}}, "states_at_the_fermi_level_per_eV_per_atom": 0.73, "mean_states_per_eV_per_atom_in_ranges_from_the_fermi_level": {"−1.5 to 0 eV": 0.93, "−0.3 to 0 eV": 0.79, "0 to 0.3 eV": 0.65, "0 to 1.5 eV": 0.88}, "shares_at_the_fermi_level_percent": {"Mn 3d": 29, "Zr 4d": 24, "Hf 5d": 19, "Co 3d": 8, "the rest": 20}, "states_at_the_fermi_level_per_eV_per_atom_of_its_element": {"Hf 5d": 0.56, "Zr 4d": 0.7, "Mn 3d": 0.84, "Co 3d": 0.23}}, "structure": {"cell": {"a": 3.165, "c": 6.851}, "sites": [["Hf", "1a", 0, 0, 0], ["Zr", "1a", 0, 0, 0.5271], ["Mn", "1b", 0.5, 0.5, 0.2552], ["Co", "1b", 0.5, 0.5, 0.7746]], "relaxed_in": "r²SCAN", "starting_structure": "a calculated one from the Alexandria database"}, "ground_state": {"method": "r²SCAN", "program": "our DFT code", "energy_above_hull_meV_per_atom": 94, "magnetic_order": "antiferromagnetic", "kind_of_order_is_decided_in_this_method": false}, "notes_on_the_results": {"notes": ["Within 1.5 eV of the Fermi level the density of states, per eV and atom and averaged over about 0.1 eV, is highest (1.49) at −1.30 eV. Within 1.5 eV of the Fermi level it is lowest (0.39) at −0.85 eV.", "The remaining notes are on the crystal's structure and ground state.", "The magnetic order is undecided, since the lowest states are too close to rank with confidence."]}, "run_times": {"this_property": ["Our DFT code, r²SCAN single point with density of states (8 atoms, 363 k-points, 2,205-point k-mesh for the density of states, spin-polarised): 41 s on 16 vCPUs (AMD EPYC)."]}}